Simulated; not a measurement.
{"formula": "Rb2Pu3VO12", "space_group": "C2/m", "property": "orbital make-up of the electronic states", "method": {"name": "r²SCAN+U (U = 1 eV on Pu and 1 eV on V), with Löwdin's projections of the states", "program": "dft", "known_error": "We haven't tested it with a U on an f shell, and without a U another choice of orbitals often changes a share by 10 to 60% of itself, and typically moves a centre by 0.1 eV, or by 0.3 for an early metal's d and 0.7 for a metal's p."}, "notes": ["The DFT code projects the states on free atoms' orbitals, made orthogonal by Löwdin's method, and our own script averages over energy, so counts and shares are approximate.", "A shell's centre is the mean energy of the middle 80% of its filled states, over all its element's atoms, and its marks are the means around their 10% and 90% points. Its count includes its share of the bonds, so a formally empty shell has one too.", "What a shell has below the lowest energy that is counted, as in the 2s bands of N, O and F, is left out, so its count can be short.", "Energies are from the valence-band top, and states are counted down to −12 eV, or −17 for Rb 4p. A shell may have gaps between its marks, so its centre is a mean and needn't be a level. Weight in a distant band can pull a mark far out, and the centre too.", "The U lowers the filled states of the shell that it acts on and raises the empty ones, so these figures depend on its size.", "In reality the 5f states of Pu are much changed by spin–orbit coupling and by correlation, which are left out, so their figures are only a rough guide.", "The shares of the highest filled and the lowest empty state are means over any states that are degenerate with them. Those within 0.3 eV can differ, since a flatter band nearby can outweigh that state.", "The rest of the states lies in shells that aren't named, such as most elements' outer s, or in no orbital, as between the atoms. Most metals' empty p shells aren't projected on, so their neighbours' counts and shares take in part of that weight.", "The d shell of Pu is wide enough to take in part of the neighbours' states, so its weight in the filled states can be too high.", "These states are calculated without spin–orbit coupling, which would split Rb 4p.", "The remaining notes are on the crystal's structure and ground state.", "With spin–orbit coupling a gap in r²SCAN+U is usually too narrow, so it needn't be nearer the real one than the gap without.", "r²SCAN+U can choose the wrong magnetic order, or give one to a crystal that really has none.", "With a U, an order of the d orbitals can distort a crystal far more than it really does."], "caution": "The crystal's structure or ground state is in some doubt; see the notes after the results.", "values": {"filled_shells": {"Rb 4p": {"electrons_per_atom": 6.0, "centre_eV": -9.97, "lower_mark_eV": -10.0, "upper_mark_eV": -9.9}, "Pu 6d": {"electrons_per_atom": 1.5, "centre_eV": -3.8, "lower_mark_eV": -4.9, "upper_mark_eV": -2.2}, "Pu 5f": {"electrons_per_atom": 4.7, "centre_eV": -1.91, "lower_mark_eV": -3.6, "upper_mark_eV": -0.5}, "V 3d": {"electrons_per_atom": 2.8, "centre_eV": -3.78, "lower_mark_eV": -5.1, "upper_mark_eV": -1.4}, "O 2p": {"electrons_per_atom": 4.5, "centre_eV": -2.78, "lower_mark_eV": -4.6, "upper_mark_eV": -0.9}}, "shares_within_0.3_eV_of_the_valence_band_top_percent": {"Pu 5f": 50, "O 2p": 43, "V 3d": 3, "Pu 6d": 1, "the rest": 3}, "shares_within_0.3_eV_of_the_conduction_band_bottom_percent": {"Pu 5f": 77, "O 2p": 15, "V 3d": 4, "Pu 6d": 1, "the rest": 3}, "shares_of_the_highest_filled_state_percent": {"Pu 5f": 50, "O 2p": 46, "Pu 6d": 1, "the rest": 3}, "shares_of_the_lowest_empty_state_percent": {"Pu 5f": 74, "O 2p": 12, "V 3d": 10, "Pu 6d": 2, "the rest": 2}, "other_spins_edge_below_the_valence_band_top_eV": 0.35, "other_spins_edge_above_the_conduction_band_bottom_eV": 0.68, "top_and_bottom_have_opposite_spins": false}, "structure": {"cell": {"a": 12.866, "b": 7.778, "c": 7.359, "beta": 122.01}, "sites": [["Rb", "4i", 0.3799, 0, 0.1744], ["Pu", "2a", 0, 0, 0], ["Pu", "4f", 0.25, 0.25, 0.5], ["V", "2c", 0, 0, 0.5], ["O", "4i", 0.061, 0, 0.819], ["O", "4i", 0.3252, 0, 0.546], ["O", "8j", 0.1099, 0.1666, 0.552], ["O", "8j", 0.1468, 0.2045, 0.1977]], "relaxed_in": "r²SCAN+U (U = 1 eV on Pu and 1 eV on V)", "starting_structure": "a calculated one from the Alexandria database"}, "ground_state": {"method": "r²SCAN+U", "program": "dft", "energy_above_hull_meV_per_atom": 167, "magnetic_order": "ferromagnetic"}, "notes_on_the_results": {"notes": ["The highest energy at which Rb 4p holds most of the states is −9.85 eV, and the next band begins 4.20 eV above that.", "The remaining notes are on the crystal's structure and ground state.", "The crystal's relaxation began in space group R-3m with 18 atoms in the primitive cell, and didn't keep that symmetry.", "The ground state's moments on plutonium are the spins alone, without the orbital moments that spin–orbit coupling brings. The real moments on plutonium, and their order, may be quite different, or they may vanish.", "The electrons with a U may settle in several states, and this is the lowest that a search found in this cell."]}, "run_times": {"this_property": ["r²SCAN+U single point with density of states (18 atoms, 4×4×4 k-mesh, 9×9×9 k-mesh for the density of states, spin-polarised): 3.2 min on 16 vCPUs (Intel Xeon)."]}}